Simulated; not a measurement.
{"formula": "Sm2O2Se", "space_group": "P-3m1", "property": "band gap under pressure", "method": {"name": "r²SCAN, from cells of slightly less and more volume with the shape and atoms relaxed, at 0 K", "program": "our DFT code", "known_error": "In our tests of r²SCAN on nine mostly stiff crystals without moments, the gap's dE/d ln V was on average 1.0 eV from the measured one and its dE/dP 7 meV per GPa, though a soft crystal's error per GPa can be many times that; none of those tests used our PAW files with 4f in the core."}, "notes": ["With 4f held in the core, the band edges are those of the other electrons, and the real crystal may have a 4f level between them.", "The remaining notes are on the crystal's structure and ground state.", "Sm is calculated as trivalent, with its 4f electrons held in the core, so their moment and levels are left out. Its PAW file is pslibrary's, regenerated with an added f projector that was set by agreement with VASP.", "Sm's empty 4f level may really lie below the conduction band, and narrow the gap.", "The gap in r²SCAN is usually too narrow, unless a real 4f level lies inside it."], "caution": "The crystal's structure or ground state is in some doubt; see the notes after the results.", "structure": {"cell": {"a": 3.935, "c": 6.943}, "sites": [["Sm", "2d", "1/3", "2/3", 0.2895], ["O", "2d", "1/3", "2/3", 0.6254], ["Se", "1a", 0, 0, 0]], "relaxed_in": "r²SCAN", "starting_structure": "a measured one from the Crystallography Open Database"}, "values": {"gap_slope_with_pressure_meV_per_GPa": 14.7, "gap_slope_with_log_volume_eV": -1.67, "least_direct_gap_slope_with_log_volume_eV": -3.23, "hydrostatic_bulk_modulus_GPa": 114}, "ground_state": {"method": "r²SCAN", "program": "our DFT code", "energy_above_hull_meV_per_atom": 0, "band_gap_eV": 2.5, "magnetic_order_without_4f_moments": "none"}, "notes_on_the_results": {"notes": ["With 2% less and more volume (steps of 0.02 in ln V), and the shape and atoms relaxed, the pressure changes by +2.38 and −2.17 GPa, which is a bulk modulus of 114 GPa. Each 1% of volume changes a by 0.33% and c by 0.33%.", "The r²SCAN gap changes by +31 meV when squeezed and by −35 meV when stretched, so dE/d ln V is −1.67 eV and dE/dP is 14.7 meV per GPa.", "The least direct gap changes by +62 meV when squeezed and by −67 meV when stretched, so its dE/d ln V is −3.23 eV and its dE/dP is 28.4 meV per GPa.", "The remaining notes are on the crystal's structure and ground state.", "Learned potentials relaxed some other structures of this formula and put them higher, and DFT didn't calculate them, so one may still be lower."]}, "run_times": {"this_property": ["Our DFT code, r²SCAN relaxation in a fixed cell, 5 runs (5 atoms, 450 k-points): from 10 s (1 step) to 20 s (4 steps) on 4 vCPUs (AMD EPYC), summing to 71 s.", "Our DFT code, r²SCAN single point with band energies, 3 runs (5 atoms, 144 k-points, bands at 52 k-points): 6 to 7 s each on 4 vCPUs (AMD EPYC), summing to 20 s.", "Together these used 6.1 vCPU-minutes."]}}